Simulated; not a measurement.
{"formula": "Sr2PdAg2", "space_group": "C2/m", "property": "plasma frequency and Fermi velocity", "method": {"name": "r²SCAN", "program": "The DFT code and BoltzTraP2 26.3.1", "known_error": "In our tests on 28 metals, its plasma frequencies missed the measured ones by 13% in the median and were mostly too high, most of all in the magnets Fe and FeSn, at 1.7 and 2.6 times the measured."}, "notes": ["BoltzTraP2 interpolated the bands from 15594 irreducible k-points. The sums over the Fermi surface are at 300 K, without spin–orbit coupling. The plasma frequency is Drude's, unscreened. All electrons are taken to have one mean free path λ, which isn't calculated. Correlations that make electrons heavier are left out."], "structure": {"cell": {"a": 11.273, "b": 4.545, "c": 11.751, "beta": 116.51}, "sites": [["Sr", "4i", 0.0273, 0, 0.3476], ["Sr", "4i", 0.1994, 0, 0.1243], ["Pd", "4i", 0.2804, 0, 0.669], ["Ag", "4i", 0.359, 0, 0.4399], ["Ag", "4i", 0.4844, 0, 0.112]], "relaxed_in": "r²SCAN", "starting_structure": "a calculated one from the Alexandria database"}, "values": {"plasma_frequency_eV": 3.46, "rms_fermi_velocity_1e5_m_per_s": 5.6, "resistivity_times_mean_free_path_1e-16_ohm_m2": 24.8, "lowest_plasma_frequency_eV": 3.08, "highest_plasma_frequency_eV": 4.04, "resistivity_times_mean_free_path_along_best_axis_1e-16_ohm_m2": 19.6, "resistivity_times_mean_free_path_along_worst_axis_1e-16_ohm_m2": 31.6}, "ground_state": {"method": "r²SCAN", "program": "dft", "energy_above_hull_meV_per_atom": 38, "magnetic_order": "none"}, "notes_on_the_results": {"notes": ["The plasma frequency is 4.04 eV at 6° from the normal to the ab plane, 3.20 along b and 3.08 at 6° from a, with a root mean square of 3.46. On their own k-mesh, these sums have 0.40 states per eV and atom at the Fermi level.", "The resistivity times λ is 19.6 × 10⁻¹⁶ Ω m² at 11° from the normal to the ab plane, 26.2 along b and 31.6 at 11° from a, with a harmonic mean of 24.8."]}, "run_times": {"this_property": ["r²SCAN single point with band energies, 31 runs (10 atoms, 200 k-points): from 23 s (bands at 82 k-points) to 47 s (bands at 1,040 k-points) on 16 vCPUs, summing to 20 min.", "BoltzTraP2, band interpolation and Boltzmann transport, 4 runs (10 atoms, 5 bands): from 5 s (82 irreducible k-points) to 19 s (1,713 irreducible k-points) on 4 vCPUs (AMD EPYC), summing to 35 s.", "BoltzTraP2, band interpolation and Boltzmann transport, 2 runs (10 atoms, 5 bands): 83 s (5,931 irreducible k-points) and 18 min (15,594 irreducible k-points) on 32 vCPUs (AMD EPYC).", "Together these used 16 vCPU-hours."]}}